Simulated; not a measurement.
{"subject": "Diffusion of one Cu adatom on Cu(110) under 3% of biaxial compression", "series": ["Adatoms on Cu(110) under 3% of biaxial compression, in which the adatom changes", "Cu adatoms on Cu(110), under strain, in which the biaxial strain changes"], "substrate": "The cell has Cu₈₄ and one adatom, in 9.77 × 10.36 Å at 90°, and is 23.1 Å high. It was cut from the fcc crystal (a = 3.561 Å in r²SCAN+rVV10), with close-packed rows along x, and its lowest 36 atoms are held. The clean slab was relaxed in each semilocal method, also from one random shake, which found nothing lower by over 0.02 eV. No other reconstruction was tried, whatever the real face does.", "method": {"r²SCAN+rVV10": "Plane-wave PAW in the DFT code, with a cutoff of 450 eV (the middle of a smooth one), 3 × 3 k-points centred on Γ, Gaussian smearing of 0.15 eV extrapolated to zero, and a dipole correction. Sites and saddles were run without spin, unless a test of each found a lower magnetic state. Each site and saddle is converged to 0.03 eV/Å on DFT's own forces, and each saddle's DFT curvature along its path is negative or nearly zero, unless a doubt says otherwise. Forces had an SCF tolerance of 1e-6 eV an atom, which is looser than the default. Each energy had the default, and the program's search for lower electronic states.", "PBEsol": "Converged in the same way at its own lattice constant (+0.1%), with a cutoff of 420 eV. Its points began at r²SCAN+rVV10's, and it had no search of its own for other sites or paths.", "RPBE": "Converged in the same way at its own lattice constant (+3.2%), with a cutoff of 420 eV. Its points began at r²SCAN+rVV10's, and it had no search of its own for other sites or paths.", "search": "The learned potential PET-MAD-S v1.6.0, corrected to this case's 16 r²SCAN+rVV10 points, proposed the structures. From 6 unlike places it found 2 sites and traced 4 paths between sites, and 3 exchanges with one surface atom, of which DFT followed the lowest if it came within about 0.6 eV of the hops. Every energy here is DFT's, but which sites a saddle joins, and the stability of each point in other directions, rest on that corrected potential.", "left_out": "The energies have no zero-point or thermal part, and no spin–orbit coupling. The cell is neutral, and the surface has no defects but those named."}, "known_errors": ["No measurement on a strained, capped, alloyed or partly covered metal was compared. Against 87 measured barriers on flat faces, mostly of metals, r²SCAN+rVV10's median error is 26% (0.08 eV), more often too high than too low, which misses our mark of 20%. Between cases that share an adatom or a substrate and differ by over 0.1 eV, it has the right order in 169 of 186 pairs, with a mean error of 47% of the mean difference. The measurements have errors too, and those of different laboratories sometimes differ severalfold. On the 67 that all three have, the median errors are 25% in r²SCAN+rVV10, 26% in PBEsol and 19% in RPBE.", "Against 26 measured adsorption energies of metal atoms, nearly all on metals, r²SCAN+rVV10's median error is 26% (0.53 eV; always guessing the measured median gives 15%), and it binds too strongly in 21. That misses our mark of 10%.", "A harder search from other starts, begun on another potential, was made for 24 random cases of this sort. It changed none of 31 barriers by over 0.03 eV, and 2 more had a value in only one of the searches. Rearranged structures are only met by chance, and it met one over 0.1 eV below the usual search's lowest in 1 of those cases. In one its lowest site was 1.6 eV (20%) higher.", "In 15 random cases on flat metals, two more layers with a finer k-mesh and more vacuum changed barriers by a mean of 0.01 eV (2% of their mean size) and at most 0.03 eV, and adsorption energies by a mean of 0.04 eV (1% or less of their mean size) and at most 0.14 eV. In 1 case the larger cell gave no barrier. In one more the two cells' lowest sites were unlike structures, 2.8 eV apart.", "In 11 random cases on flat metals, a wider cell changed barriers by a mean of 0.01 eV (3% of their mean size) and at most 0.07 eV, and adsorption energies by a mean of 0.04 eV (1% of their mean size) and at most 0.11 eV. In one more the two cells' lowest sites were unlike structures, 1.1 eV apart."], "meanings": "An adsorption energy is from the clean slab and the free atom, and is negative where the atom binds. A barrier for hopping is the highest saddle on the lowest route that was found from the adatom's lowest site to a copy of it, less that site's energy. A structure counts as rearranged, and not as a site, if an atom of the slab has left its place, or if the adatom lies over 2 Å below where it would touch the slab from above (by covalent radii). In an exchange the adatom takes a surface atom's place, and that atom becomes the adatom. Its barrier also counts from the lowest site.", "energies_eV": {"barrier for hopping, in the easiest direction": {"r²SCAN+rVV10": 0.248, "PBEsol": 0.261, "RPBE": 0.207}, "barrier for hopping, in any other direction": {"r²SCAN+rVV10": 1.207, "PBEsol": 1.218, "RPBE": 0.933}, "barrier for exchange with a surface atom": {"r²SCAN+rVV10": 0.248, "PBEsol": 0.261, "RPBE": 0.207}, "adsorption energy": {"r²SCAN+rVV10": -3.703, "PBEsol": -3.664, "RPBE": -2.746}}, "agreement_between_methods": ["The barrier for hopping spans 0.054 eV among these 3 methods, or 23% of their mean size.", "The adsorption energy spans 0.957 eV among these 3 methods, or 28% of their mean size.", "Of the easiest hop and exchange, the two lie within 0.02 eV in r²SCAN+rVV10, PBEsol and RPBE.", "They agree on the sign of each energy that more than one of them gives."], "rates_per_second": {"about": "At 25, 100, 250 and 400 °C, for crossing one copy of that saddle from the site that its barrier counts from, by transition-state theory with no tunnelling or recrossing. Every method takes r²SCAN+rVV10's prefactors, which treat the adatom alone, on a held slab, as a quantum harmonic oscillator. The prefactors haven't been checked against measurements, and an error of 0.1 eV in a barrier changes a rate 49-fold at 25 °C and 5.6-fold at 400 °C.", "hopping, in the easiest direction": {"prefactor": "4.3e12, 4.3e12, 4.3e12, 4.3e12 (assumed to be that for hopping in any other direction, so these rates may be tenfold off or more)", "r²SCAN+rVV10": "2.8e8, 1.9e9, 1.7e10, 5.9e10", "PBEsol": "1.7e8, 1.3e9, 1.3e10, 4.7e10", "RPBE": "1.4e9, 6.9e9, 4.3e10, 1.2e11", "fastest_over_slowest": "8.2, 5.4, 3.3, 2.5"}, "hopping, in any other direction": {"prefactor": "4.3e12, 4.3e12, 4.3e12, 4.3e12 (from vibrations of 3.0, 4.8 and 5.1 THz at the site, and 3.2 and 5.6 THz across the saddle)", "r²SCAN+rVV10": "1.7e-8, 2.1e-4, 1.0e1, 3.9e3", "PBEsol": "1.1e-8, 1.5e-4, 7.9e0, 3.2e3", "RPBE": "7.3e-4, 1.1e0, 4.4e3, 4.4e5", "fastest_over_slowest": "6.6e4, 7.1e3, 5.6e2, 1.4e2"}, "exchange with a surface atom": {"prefactor": "4.3e12, 4.3e12, 4.3e12, 4.3e12 (assumed to be that for hopping in any other direction, so these rates may be tenfold off or more)", "r²SCAN+rVV10": "2.8e8, 1.9e9, 1.7e10, 5.9e10", "PBEsol": "1.7e8, 1.3e9, 1.3e10, 4.7e10", "RPBE": "1.4e9, 6.9e9, 4.3e10, 1.2e11", "fastest_over_slowest": "8.2, 5.4, 3.3, 2.5"}}, "routes_in_r²SCAN+rVV10": {"barrier for hopping, in the easiest direction": "The route runs along the close-packed rows. On the corrected potential the route has 2 moves, of 1.4 and 1.4 Å, and advances by (-2.4, 0.0) Å.", "barrier for hopping, in any other direction": "The route runs across the close-packed rows. On the corrected potential the route has 3 moves, of 1.4, 2.3 and 1.4 Å, and advances by (0.0, 3.5) Å.", "barrier for exchange with a surface atom": "On the corrected potential the Cu atom that is pushed out ends 4.2 Å from where the adatom was, across the close-packed rows."}, "sites_and_saddles_in_r²SCAN+rVV10": {"lowest site": {"place": "a hollow of the trough", "nearest_neighbours_A": "1 Cu at 2.37, 4 Cu at 2.42", "height_over_the_clean_slab's_outermost_atom_A": 1.15, "most_displaced_atom_of_the_slab": "Cu, by 0.07 Å", "adatom's_Bader_charge_e": -0.03, "adatom's_Hirshfeld_moment_muB": 0.0, "change_in_the_work_function_eV": 0.0, "atoms_around_the_adatom_A": "Cu 0.00 0.00 0.00; Cu 0.00 0.00 -2.37; Cu -1.22 1.78 -1.10; Cu 1.22 1.78 -1.10; Cu -1.22 -1.78 -1.10; Cu 1.22 -1.78 -1.10; Cu 2.44 0.00 -2.31; Cu -2.44 0.00 -2.31; Cu 0.00 3.46 -2.37; Cu 0.00 -3.47 -2.37"}, "saddle of the hop in the easiest direction": {"energy_over_the_lowest_site_eV": 0.248, "nearest_neighbours_A": "1 Cu at 2.33, 1 Cu at 2.35, 1 Cu at 2.36, 1 Cu at 2.48, 1 Cu at 2.61", "height_over_the_clean_slab's_outermost_atom_A": 0.92, "most_displaced_atom_of_the_slab": "Cu, by 0.91 Å, with its neighbours 1 Cu at 2.35, 1 Cu at 2.36, 1 Cu at 2.37, 1 Cu at 2.49, 1 Cu at 2.52, 1 Cu at 2.64 Å", "adatom's_Bader_charge_e": -0.04, "adatom's_Hirshfeld_moment_muB": 0.0, "change_in_the_work_function_eV": 0.06, "adatom's_rough_share_of_the_motion_along_the_path": 0.45, "atoms_around_the_adatom_A": "Cu 0.00 0.00 0.00; Cu 0.70 0.26 -2.21; Cu -0.56 -2.24 -0.45; Cu -0.56 2.11 -0.90; Cu 1.80 -1.47 -0.87; Cu -1.70 0.20 -1.98; Cu 1.86 1.92 -0.87; Cu -2.92 -1.55 -0.85; Cu -2.97 2.00 -0.89; Cu 3.14 0.23 -2.11; Cu -0.53 -1.46 -3.46; Cu 0.70 -3.20 -2.21; Cu -0.54 2.00 -3.43"}, "saddle of the hop in another direction": {"energy_over_the_lowest_site_eV": 1.207, "place": "a short bridge, on a row", "nearest_neighbours_A": "2 Cu at 2.30", "height_over_the_clean_slab's_outermost_atom_A": 2.0, "most_displaced_atom_of_the_slab": "Cu, by 0.05 Å", "adatom's_Bader_charge_e": -0.05, "adatom's_Hirshfeld_moment_muB": 0.0, "change_in_the_work_function_eV": -0.09, "adatom's_rough_share_of_the_motion_along_the_path": 0.97, "atoms_around_the_adatom_A": "Cu 0.00 0.00 0.00; Cu 1.23 0.00 -1.95; Cu -1.23 0.00 -1.95; Cu 0.00 -1.72 -3.19; Cu 0.00 1.73 -3.19; Cu 1.22 -3.44 -1.98; Cu -1.22 -3.44 -1.98; Cu 1.22 3.45 -1.98; Cu -1.22 3.45 -1.98; Cu 3.66 0.00 -1.98; Cu -3.66 0.00 -1.98"}, "other site 1": {"energy_over_the_lowest_site_eV": 0.137, "nearest_neighbours_A": "1 Cu at 2.34, 2 Cu at 2.39, 1 Cu at 2.44, 2 Cu at 2.59", "height_over_the_clean_slab's_outermost_atom_A": 0.71, "most_displaced_atom_of_the_slab": "Cu, by 1.37 Å, with its neighbours 1 Cu at 2.34, 2 Cu at 2.39, 1 Cu at 2.44, 2 Cu at 2.59 Å", "adatom's_Bader_charge_e": -0.03, "adatom's_Hirshfeld_moment_muB": 0.0, "change_in_the_work_function_eV": 0.07, "atoms_around_the_adatom_A": "Cu 0.00 0.00 0.00; Cu 0.00 -2.34 0.00; Cu 1.22 0.58 -1.98; Cu -1.22 0.58 -1.98; Cu 0.00 2.33 -0.70; Cu 2.22 -1.17 -0.63; Cu -2.22 -1.17 -0.63; Cu -2.43 2.25 -0.69; Cu 2.43 2.25 -0.69; Cu 0.00 -1.17 -3.25; Cu 1.22 -2.92 -1.98; Cu -1.22 -2.92 -1.98; Cu 0.00 2.31 -3.27; Cu -3.65 0.50 -1.88; Cu 3.65 0.50 -1.88"}}, "clean_surface": {"work_function_eV": {"r²SCAN+rVV10": 4.35, "PBEsol": 4.4, "RPBE": 4.12}, "top_layer's_d_band_centre_from_the_Fermi_level_eV": {"r²SCAN+rVV10": {"Cu": -2.53}}}, "free_atom": {"moment_muB": {"r²SCAN+rVV10": 1.0, "PBEsol": 1.0, "RPBE": 1.0}}, "run_times": ["r²SCAN+rVV10 relaxation of a bulk metal in the DFT code (1 atoms): 8 s on 8 vCPUs (AMD EPYC).", "r²SCAN+rVV10 relaxation of a clean slab (84 atoms): 511 s on 16 vCPUs (AMD EPYC).", "search for sites and paths on the learned potential PET-MAD-S v1.6.0 (85 atoms): 174 s on 8 vCPUs (AMD EPYC).", "r²SCAN+rVV10 single points that steer the search in the DFT code, 3 runs (85 atoms): 59 to 201 s each on 16 vCPUs (AMD EPYC).", "search for sites and paths on the learned potential PET-MAD-S v1.6.0, corrected to the DFT points so far, 5 runs (85 atoms): 264 to 532 s each on 8 vCPUs (AMD EPYC, Intel Xeon).", "r²SCAN+rVV10 points that settle a minimum, and its search for lower states, in the DFT code, 2 runs (85 atoms): 664 to 665 s each on 16 vCPUs (AMD EPYC).", "r²SCAN+rVV10 points that settle a saddle, and its search for lower states, in the DFT code, 3 runs (85 atoms): 740 to 800 s each on 16 vCPUs (AMD EPYC, Intel Xeon).", "r²SCAN+rVV10 single point of a clean slab, with the search for lower states, in the DFT code (84 atoms): 800 s on 16 vCPUs (AMD EPYC).", "r²SCAN+rVV10 states of a free atom in the DFT code (1 atoms): 31 s on 8 vCPUs (AMD EPYC).", "r²SCAN+rVV10 single points for the adatom's vibrations in the DFT code, 2 runs (85 atoms): 207 to 549 s each on 16 vCPUs (AMD EPYC, Intel Xeon).", "PBEsol relaxation of a bulk metal in the DFT code (1 atoms): 7 s on 8 vCPUs (AMD EPYC).", "PBEsol relaxation of a clean slab, 2 runs (84 atoms): 38 to 407 s each on 16 vCPUs (Intel Xeon).", "PBEsol single point of a clean slab, with the search for lower states, in the DFT code (84 atoms): 238 s on 16 vCPUs (AMD EPYC).", "PBEsol states of a free atom in the DFT code (1 atoms): 11 s on 8 vCPUs (AMD EPYC).", "PBEsol points that settle a minimum, and its search for lower states, in the DFT code, 2 runs (85 atoms): 259 to 439 s each on 16 vCPUs (AMD EPYC, Intel Xeon).", "PBEsol points that settle a saddle, and its search for lower states, in the DFT code, 2 runs (85 atoms): 283 to 511 s each on 16 vCPUs (AMD EPYC, Intel Xeon).", "RPBE relaxation of a bulk metal in the DFT code (1 atoms): 6 s on 8 vCPUs (AMD EPYC).", "RPBE relaxation of a clean slab, 2 runs (84 atoms): 22 to 521 s each on 16 vCPUs (AMD EPYC, Intel Xeon).", "RPBE single point of a clean slab, with the search for lower states, in the DFT code (84 atoms): 299 s on 16 vCPUs (AMD EPYC).", "RPBE states of a free atom in the DFT code (1 atoms): 11 s on 8 vCPUs (AMD EPYC).", "RPBE points that settle a minimum, and its search for lower states, in the DFT code, 2 runs (85 atoms): 233 to 394 s each on 16 vCPUs (AMD EPYC).", "RPBE points that settle a saddle, and its search for lower states, in the DFT code, 2 runs (85 atoms): 433 to 618 s each on 16 vCPUs (Intel Xeon)."]}